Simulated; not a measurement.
{"formula": "K4ZnP2", "space_group": "R-3m", "property": "relaxed structure and formation energy", "method": {"name": "r²SCAN+rVV10", "program": "dft", "known_error": "On compounds with a large volume per atom in our tests, it missed measured formation enthalpies by 0.06 eV per atom and volumes by 1.7% on average. Its competing phases and elements may have used one too. Put on one zero, their energies agreed within 0.13 meV per atom in nine of ten, but about one magnetic run in fifty ended in another state."}, "notes": ["A learned potential took the relaxation's first steps, and DFT finished it. No distortion of lower symmetry was looked for, except any that an order of spins or orbitals brings, so the crystal may be unstable against one.", "The hull is built from a list of measured and predicted phases of these elements, in the same method. Most of those were relaxed by a learned potential and then loosely by DFT, which in a few left the potential's cell as it was.", "A label such as K1 counts that element's sites, in the structure's order.", "The gap in r²SCAN+rVV10 is typically 20 to 30% too narrow, by our tests."], "structure": {"cell": {"a": 5.591, "c": 25.972}, "sites": [["K", "6c", 0, 0, 0.2084], ["K", "6c", 0, 0, 0.384], ["Zn", "3a", 0, 0, 0], ["P", "6c", 0, 0, 0.0844]], "relaxed_in": "r²SCAN+rVV10", "before_relaxation": {"source": "a measured one from the Crystallography Open Database", "space_group": "R-3m", "cell": {"a": 5.664, "c": 26.101}, "sites": [["K", "6c", 0, 0, 0.2086], ["K", "6c", 0, 0, 0.3894], ["Zn", "3a", 0, 0, 0], ["P", "6c", 0, 0, 0.0845]]}}, "values": {"formation_energy_eV_per_atom": -0.515, "energy_above_hull_meV_per_atom": 0, "cohesive_energy_eV_per_atom": 2.3, "band_gap_eV": 1.31, "gap_is_direct": false, "least_direct_gap_eV": 1.38, "density_g_per_cm3": 2.01, "volume_Å3_per_atom": 33.48, "magnetic_order": "none", "dimensions_of_bonding": 3, "is_polar": false, "nearest_neighbours_Å": {"Zn–P": 2.19, "K–P": 3.22}, "neighbours": {"K1": "4 P (1 at 3.22 and 3 at 3.40 Å) [KP₄ tetrahedron]", "K2": "3 P at 3.34 Å [KP₃, with angles of 113°]", "Zn": "2 P at 2.19 Å (180° apart)", "P": "1 Zn at 2.19 Å and 7 K (1 at 3.22, 3 at 3.34 and 3 at 3.40 Å) [PZnK₇ cube]"}, "shortest_distances_of_other_pairs_Å": {"K–Zn": 3.49, "K–K": 3.76}, "lowest_mixture_of_other_formulas": [{"formula": "K3P", "space_group": "P6_3/mmc", "share_of_atoms": 0.571, "formation_energy_eV_per_atom": -0.36, "structure_is_from": "the Materials Project"}, {"formula": "KZnP", "space_group": "P6_3/mmc", "share_of_atoms": 0.429, "formation_energy_eV_per_atom": -0.582, "structure_is_from": "the Materials Project"}], "energy_above_that_mixture_meV_per_atom": -60}, "measured": ["Measured at an unlisted temperature: a = 5.664 Å and c = 26.101 Å (Zeitschrift für Naturforschung B 44, 1228, 1989; COD 7222947). The relaxed volume is 3.0% smaller. In the measured cell, the relaxed fractional coordinates put every atom within 0.15 Å of its measured place.", "The measured highest infrared-active phonon that isn't an LO mode is 415 cm⁻¹, the highest infrared-active mode, by far-infrared spectroscopy, on a powder pressed in polyethylene (Eisenmann and Somer, Zeitschrift für Naturforschung B, 1989).", "Measured: volume 34.53 Å³/atom (diffraction)."], "notes_on_the_results": {"notes": ["The formation energy is relative to bcc K, hcp Zn and black P (measured enthalpies start from red P or else from white P, which lies higher).", "Another structure of this formula, one built by analogy with a form of K₄ZnBi₂, in space group C222_1, lies 5 meV per atom above the crystal, which counts as a tie, and its volume is about 8% smaller.", "The relaxed crystal is itself among the listed phases, one from the Materials Project, and the Materials Project or the COD lists a sample in its space group.", "No moments survive from a start with parallel spins.", "The band gap is indirect, from the zone-boundary point k = (0, 0.5, 1) to Γ. The least direct gap lies at Γ. Here k is in the reciprocal axes of the conventional cell."]}, "run_times": {"relaxation_and_ground_state": ["r²SCAN+rVV10 single point, 2 runs (7 atoms): 6 s (196 k-points) and 8 s (49 k-points, spin-polarised) on 4 vCPUs (AMD EPYC).", "r²SCAN+rVV10 relaxation (7 atoms, 49 k-points, 5 steps): 8 s on 4 vCPUs (AMD EPYC).", "r²SCAN+rVV10 single point with band energies, 2 runs (7 atoms, 49 k-points): 6 s (bands at 8 k-points) and 12 s (bands at 36 k-points) on 4 vCPUs (AMD EPYC).", "Together these used 2.7 vCPU-minutes."]}}